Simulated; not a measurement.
{"formula": "TiRu6Si5", "space_group": "Cmmm", "property": "relaxed structure and formation energy", "method": {"name": "r²SCAN", "program": "dft", "known_error": "On alloys and other crystals with few anions or none in our tests, it missed measured formation enthalpies by 0.05 eV per atom and volumes by 1.5% on average. Its competing phases and elements may have used any of our builds. Put on one zero, their energies agreed within 0.13 meV per atom in nine of ten, but about one magnetic run in fifty ended in another state."}, "notes": ["A learned potential took the relaxation's first steps, and DFT finished it. No distortion of lower symmetry was looked for, except any that an order of spins or orbitals brings, so the crystal may be unstable against one.", "The hull is built from a list of measured and predicted phases of these elements, in the same method. Most of those were relaxed by a learned potential and then loosely by DFT, which in a few left the potential's cell as it was.", "In our tests the cohesive energies of 22 transition metals missed by 0.4 eV per atom on average, and a compound carries its elements' errors in proportion.", "The states at the Fermi level are averaged over about 0.1 eV.", "A label such as Ru1 counts that element's sites, in the structure's order.", "The formation energy is relative to ω-Ti (lower in r²SCAN than its usual form), hcp Ru and diamond Si.", "Our list of phases has no other structure of this formula, so none was compared."], "structure": {"cell": {"a": 4.144, "b": 12.467, "c": 5.866}, "sites": [["Ti", "2a", 0, 0, 0], ["Ru", "4l", 0, 0.5, 0.2585], ["Ru", "8n", 0, 0.1696, 0.2535], ["Si", "2d", 0, 0, 0.5], ["Si", "4i", 0, 0.3359, 0], ["Si", "4j", 0, 0.3331, 0.5]], "relaxed_in": "r²SCAN", "before_relaxation": {"source": "a calculated one from the Alexandria database", "space_group": "Cmmm", "cell": {"a": 4.176, "b": 12.595, "c": 5.913}, "sites": [["Ti", "2a", 0, 0, 0], ["Ru", "4l", 0, 0.5, 0.2581], ["Ru", "8n", 0, 0.1694, 0.2533], ["Si", "2d", 0, 0, 0.5], ["Si", "4i", 0, 0.3368, 0], ["Si", "4j", 0, 0.3335, 0.5]]}}, "values": {"formation_energy_eV_per_atom": -0.743, "energy_above_hull_meV_per_atom": 19, "cohesive_energy_eV_per_atom": 6.23, "band_gap_eV": 0.0, "states_at_fermi_level_per_eV_per_atom": 0.1, "unenhanced_sommerfeld_coefficient_mJ_per_K2_per_mol_of_atoms": 0.23, "density_g_per_cm3": 8.71, "volume_Å3_per_atom": 12.63, "magnetic_order": "none", "dimensions_of_bonding": 3, "is_polar": false, "nearest_neighbours_Å": {"Ru–Si": 2.5, "Ti–Ru": 2.57}, "neighbours": {"Ti": "8 Ru (4 at 2.57 and 4 at 2.59 Å) and 6 Si (4 at 2.91 and 2 at 2.93 Å)", "Ru1": "6 Si (2 at 2.51, 2 at 2.52 and 2 at 2.55 Å), 2 Ti at 2.57 Å and 6 Ru (1 at 2.83, 4 at 2.96 and 1 at 3.03 Å)", "Ru2": "7 Si at 2.50 to 2.56 Å, 1 Ti at 2.59 Å and 6 Ru at 2.88 to 2.97 Å", "Si1": "8 Ru (4 at 2.51 and 4 at 2.56 Å), 2 Ti at 2.93 Å and 4 Si at 2.94 Å", "Si2": "8 Ru at 2.55 Å, 2 Ti at 2.91 Å and 4 Si (2 at 2.93 and 2 at 2.98 Å)", "Si3": "8 Ru (2 at 2.50, 2 at 2.52 and 4 at 2.53 Å) and 6 Si (4 at 2.93 and 2 at 2.94 Å)"}, "lowest_mixture_of_other_formulas": [{"formula": "RuSi", "space_group": "P2_13", "share_of_atoms": 0.667, "formation_energy_eV_per_atom": -0.66, "structure_is_from": "the Materials Project"}, {"formula": "Ru2TiSi", "space_group": "Fm-3m", "share_of_atoms": 0.333, "formation_energy_eV_per_atom": -0.968, "structure_is_from": "the Materials Project"}], "energy_above_that_mixture_meV_per_atom": 19}, "notes_on_the_results": {"notes": ["The relaxed crystal is itself among the listed phases, one from Alexandria.", "No lower state came from starting with parallel spins.", "Its electrons could fill whole bands, but these overlap the next by at least 0.72 eV."]}, "run_times": {"relaxation_and_ground_state": ["The learned potential PET-MAD, first guess at the structure, which DFT may not use (12 atoms): 12 s on 4 vCPUs (AMD EPYC).", "r²SCAN single point, 5 runs (12 atoms): from 5 s (192 k-points, light settings) to 21 s (192 k-points, spin-polarised, light settings) on 4 vCPUs, summing to 80 s.", "r²SCAN relaxation (12 atoms, 270 k-points, 5 steps): 21 s on 4 vCPUs (Intel Xeon 6975P-C).", "r²SCAN single point with band energies, 2 runs (12 atoms, 320 k-points): 13 s (bands at 244 k-points) and 20 s (bands at 796 k-points) on 16 vCPUs (AMD EPYC).", "r²SCAN single point with band energies, 2 runs (12 atoms, 320 k-points): 26 s (bands at 31 k-points) and 32 s (bands at 40 k-points) on 4 vCPUs (Intel Xeon Platinum 8259CL).", "Together these used 20 vCPU-minutes."]}}